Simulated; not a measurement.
{"material": "amorphous SiO₂/largely crystalline HfO₂ with an oxide layer of 75% Ti and 25% Nb", "family": "dipole layers between amorphous silica and largely crystalline hafnia", "design": {"dopant": "Ti", "codopant": "Nb", "share": 25}, "added_cations_1e14_per_cm2": {"Nb": 1.81, "Ti": 5.44}, "method": "Learned potentials made this structure. NEP89 quenched the two films, and PET-MAD relaxed them, and then, with every mass set to 25 u, melted the middle of the stack at 5000 K, held it at 3200 K for 4.5 ps, cooled it to 1400 K in 9 ps and then to 100 K, and relaxed it. r²SCAN at 500 eV (PAW, Γ point, dipole correction) then relaxed it for up to 12 steps, towards 0.12 eV/Å. Atoms tagged 0 stayed where the potentials put them, and those tagged 2 moved as one body. The undoped stacks' and crystalline oxides' values were calculated beforehand in the DFT code, with the same PAW files. A threshold shift is the vacuum step of a blank, which is the same stack with a layer of HfO₂, less this stack's.", "check_against_measurements": "This method missed its check: for six elements, differences between mean shifts were 0.32 V off, where 0.25 was allowed and predicting no change gives 0.44. That supports a large change's direction, and not its size. The other quantities are unchecked. No measured shift was compared for Nb. Measured with Ti alone, in other stacks: about +0.25 V for 1 nm of its oxide (Maeng et al., Applied Physics Letters 96, 082905, 2010).", "limits": "There is no silicon channel, gate metal or fixed charge, and the layer was put at the interface by hand. The potentials have no explicit long-range electrostatics. PET-MAD's energies favour large dipoles more than r²SCAN's do, so it probably exaggerates differences between layers. The slab's free faces can set its gap. The melt's height is fixed by an assumed volume for each oxide, which the added thickness mostly repeats.", "note": "This is one small glass. Its step scatters from glass to glass by 0.6 to 1.2 V, depending on the layer, so only the mean of many is a prediction. A state's shares are as the DFT code divides it among the atoms, and another division would give other shares.", "zero_of_the_shifts": "The blank only adds HfO₂ to HfO₂, which should shift nothing, yet its vacuum step lies 0.26 ± 0.05 V from that of the stack with no layer, for an unknown cause. So the zero of these shifts is unsure by about that much, and those from the blank were mostly more negative than the measured ones. This layer's mean shift is negative from the blank and positive from the stack with no layer, so the calculation doesn't show which way it moves a threshold.", "threshold_shift_of_all_cells_V": {"mean": -0.107, "standard_error": 0.066, "cells": 125, "mean_from_the_stack_with_no_layer": 0.155}, "r2SCAN": {"vacuum_step_hafnia_less_silica_eV": -2.272, "slab_gap_eV": 2.772, "highest_filled_state_shares": {"Si": 0.01, "O": 0.94, "Hf": 0.01, "Ti": 0.03, "Nb": 0.0}, "lowest_empty_state_shares": {"Si": 0.0, "O": 0.21, "Hf": 0.05, "Ti": 0.74, "Nb": 0.0}, "threshold_shift_V": 1.112, "largest_force_left_eV_per_angstrom": 0.129, "dopants": {"Nb": {"effective_coordination_number": 4.59, "oxygen_bond_angstrom": 1.917, "share_of_its_oxygens_on_Si": 0.18, "share_of_its_oxygens_on_Hf": 0.55}, "Ti": {"effective_coordination_number": 4.75, "oxygen_bond_angstrom": 1.891, "share_of_its_oxygens_on_Si": 0.16, "share_of_its_oxygens_on_Hf": 0.72}}, "Si_O_Si_bridges": 45, "oxygens_on_one_Si": 6, "O_O_bonds": 0}, "structure_from_the_learned_potentials": {"cell_angstrom": [10.5, 10.5, 30.0], "elements": "Si Si O O Si O Si O Si Si O O O O O O Si O O Si O O Si O O O O O Si O O O O Si O O Si Si O O Si O Si Si O O Si Si O O O O O O Si O O O O O O O Si O O Si O Si Si O O Si O O O O O O Hf O Hf O O O Hf O O O O O O O Hf O O Hf O O O Hf O Hf Hf Hf Hf O Hf O Hf Hf O Hf O O O O O Hf O O Hf Hf O O Hf Hf O O O O O O O O O Hf Hf O O O Hf O Hf Hf O Ti O O O Ti O O Nb Ti Ti O O O Ti O Nb O Ti O O O O O O", "tags": "0101000011100001110111100100111111100110000111000101011000111001111011102221111221112111112212221111212212212112212121122121211112111222112111121111111111111111111111111", "positions_angstrom": [[4.026, 0.804, 6.345], [7.603, 6.615, 14.342], [7.85, 9.579, 5.499], [7.672, 6.964, 10.217], [6.425, 9.243, 6.257], [7.815, 1.216, 8.713], [9.622, 6.257, 6.174], [5.628, 2.714, 8.992], [4.625, 7.882, 10.874], [2.804, 2.553, 10.786], [1.069, 5.501, 11.824], [0.784, 2.546, 5.654], [5.471, 4.987, 5.705], [0.204, 5.222, 5.474], [9.85, 6.064, 7.793], [5.215, 7.546, 9.395], [6.775, 1.908, 9.781], [1.835, 10.03, 9.831], [6.724, 6.075, 7.766], [6.414, 6.456, 9.29], [10.334, 4.368, 9.883], [3.667, 3.877, 10.445], [0.344, 4.095, 11.419], [9.876, 7.841, 5.827], [8.093, 5.905, 5.665], [4.231, 9.438, 10.861], [2.8, 4.302, 5.593], [1.184, 4.244, 7.667], [7.484, 7.504, 11.758], [6.057, 0.759, 10.677], [1.548, 6.281, 9.352], [2.323, 2.034, 9.34], [7.315, 3.028, 13.494], [4.776, 4.056, 9.282], [5.799, 5.114, 9.927], [3.598, 0.368, 7.878], [8.024, 10.09, 8.622], [1.774, 6.651, 10.926], [5.855, 7.625, 11.923], [4.524, 2.376, 6.189], [1.084, 0.961, 5.957], [5.212, 10.276, 5.873], [9.383, 9.387, 6.069], [8.831, 10.148, 11.578], [8.485, 5.2, 18.093], [3.708, 1.47, 11.574], [1.238, 4.073, 6.055], [2.177, 0.593, 8.667], [4.113, 4.438, 7.846], [2.096, 2.852, 16.572], [6.049, 7.687, 5.858], [3.349, 6.935, 11.215], [2.629, 0.649, 5.476], [8.368, 9.678, 10.098], [8.218, 2.675, 12.2], [6.734, 9.429, 7.859], [9.28, 9.691, 7.674], [1.032, 0.646, 7.545], [7.533, 2.96, 10.755], [1.454, 2.922, 11.566], [0.977, 8.007, 11.249], [10.432, 10.447, 5.376], [4.257, 4.004, 6.288], [8.385, 1.053, 12.206], [8.13, 6.455, 12.816], [1.306, 9.58, 11.304], [10.417, 10.319, 11.582], [0.467, 5.274, 8.687], [4.812, 0.262, 11.612], [8.197, 8.868, 12.318], [2.209, 9.894, 12.615], [6.55, 6.152, 6.172], [5.362, 9.758, 23.812], [7.828, 8.339, 22.47], [2.812, 9.882, 23.926], [7.731, 8.259, 18.462], [0.44, 4.682, 18.618], [10.471, 0.959, 21.871], [1.922, 3.058, 18.695], [10.335, 9.909, 23.969], [9.664, 1.335, 23.616], [9.585, 3.56, 12.285], [0.05, 8.327, 21.923], [0.327, 1.772, 18.013], [9.431, 4.672, 23.483], [0.074, 4.214, 15.934], [4.924, 9.806, 19.35], [8.055, 6.41, 20.462], [8.214, 1.076, 18.28], [0.062, 4.708, 21.84], [2.923, 6.539, 23.853], [7.852, 4.487, 22.299], [4.085, 1.081, 20.106], [0.427, 2.998, 23.762], [8.297, 6.364, 23.944], [6.583, 9.943, 22.243], [6.997, 8.11, 14.597], [2.925, 4.852, 18.336], [5.242, 5.047, 21.797], [9.386, 8.168, 19.712], [5.392, 1.283, 22.007], [3.679, 8.354, 20.003], [4.067, 8.221, 23.364], [1.757, 2.994, 22.237], [9.771, 1.27, 19.664], [2.58, 8.248, 21.95], [1.468, 9.945, 22.319], [3.632, 0.792, 15.268], [4.119, 1.035, 23.616], [6.753, 10.192, 18.537], [0.949, 0.936, 14.738], [9.489, 8.014, 23.521], [0.237, 6.424, 23.825], [5.13, 8.396, 21.661], [2.657, 4.786, 22.009], [3.412, 3.062, 20.294], [5.644, 1.725, 24.624], [4.214, 4.997, 19.973], [2.618, 10.059, 20.353], [8.514, 2.944, 24.325], [6.793, 6.313, 22.426], [9.431, 4.856, 20.034], [7.902, 0.854, 22.895], [7.56, 9.956, 20.421], [4.186, 4.922, 23.518], [2.844, 7.742, 16.15], [3.999, 8.829, 14.933], [2.721, 7.887, 18.173], [5.156, 6.844, 19.592], [3.343, 2.999, 23.687], [10.254, 7.244, 18.022], [5.753, 6.526, 16.892], [2.706, 6.47, 20.257], [5.415, 6.751, 23.8], [2.597, 1.13, 22.095], [1.55, 6.449, 22.255], [7.035, 2.891, 18.252], [0.289, 6.63, 20.242], [5.875, 4.278, 24.304], [3.322, 1.538, 18.266], [0.156, 2.158, 16.03], [10.277, 9.862, 19.555], [6.802, 6.443, 18.527], [6.704, 2.792, 23.385], [8.714, 2.205, 15.891], [5.431, 5.151, 15.776], [8.569, 3.064, 19.819], [0.825, 2.659, 20.343], [8.748, 6.329, 15.474], [9.847, 5.724, 16.775], [3.62, 6.042, 15.377], [5.23, 10.315, 13.083], [2.285, 4.586, 15.584], [4.006, 1.95, 16.505], [1.47, 6.374, 18.689], [5.824, 1.813, 16.812], [1.355, 6.221, 16.529], [5.91, 1.639, 19.351], [2.266, 10.209, 14.407], [6.326, 5.616, 14.332], [5.827, 9.551, 14.867], [6.928, 0.586, 14.797], [7.11, 2.334, 15.182], [1.903, 4.2, 13.977], [5.939, 9.576, 16.741], [4.194, 3.66, 15.686], [5.949, 4.46, 19.031], [6.76, 3.947, 16.388], [1.477, 8.858, 15.326]]}, "structure_after_r2SCAN": {"cell_angstrom": [10.5, 10.5, 30.0], "elements": "Si Si O O Si O Si O Si Si O O O O O O Si O O Si O O Si O O O O O Si O O O O Si O O Si Si O O Si O Si Si O O Si Si O O O O O O Si O O O O O O O Si O O Si O Si Si O O Si O O O O O O Hf O Hf O O O Hf O O O O O O O Hf O O Hf O O O Hf O Hf Hf Hf Hf O Hf O Hf Hf O Hf O O O O O Hf O O Hf Hf O O Hf Hf O O O O O O O O O Hf Hf O O O Hf O Hf Hf O Ti O O O Ti O O Nb Ti Ti O O O Ti O Nb O Ti O O O O O O", "tags": "0101000011100001110111100100111111100110000111000101011000111001111011102221111221112111112212221111212212212112212121122121211112111222112111121111111111111111111111111", "positions_angstrom": [[4.026, 0.804, 6.345], [7.387, 6.511, 14.358], [7.85, 9.579, 5.499], [7.671, 6.903, 10.243], [6.425, 9.243, 6.257], [7.815, 1.216, 8.713], [9.622, 6.257, 6.174], [5.628, 2.714, 8.992], [4.622, 7.871, 10.891], [2.803, 2.541, 10.796], [1.072, 5.489, 11.829], [0.784, 2.546, 5.654], [5.471, 4.987, 5.705], [0.204, 5.222, 5.474], [9.85, 6.064, 7.793], [5.23, 7.56, 9.417], [6.75, 1.882, 9.791], [1.868, 10.001, 9.814], [6.724, 6.075, 7.766], [6.41, 6.446, 9.29], [10.338, 4.369, 9.89], [3.669, 3.859, 10.453], [0.34, 4.079, 11.424], [9.876, 7.841, 5.827], [8.093, 5.905, 5.665], [4.182, 9.414, 10.948], [2.8, 4.302, 5.593], [1.184, 4.244, 7.667], [7.476, 7.438, 11.777], [6.011, 0.741, 10.695], [1.55, 6.278, 9.356], [2.321, 2.021, 9.356], [7.403, 2.996, 13.601], [4.767, 4.049, 9.279], [5.778, 5.114, 9.928], [3.598, 0.368, 7.878], [8.024, 10.09, 8.622], [1.78, 6.638, 10.928], [5.857, 7.644, 11.942], [4.524, 2.376, 6.189], [1.084, 0.961, 5.957], [5.212, 10.276, 5.873], [9.383, 9.387, 6.069], [8.775, 10.091, 11.564], [8.189, 5.0, 18.099], [3.681, 1.46, 11.616], [1.238, 4.073, 6.055], [2.177, 0.593, 8.667], [4.113, 4.438, 7.846], [1.671, 2.689, 16.575], [6.049, 7.687, 5.858], [3.356, 6.907, 11.22], [2.629, 0.649, 5.476], [8.193, 9.641, 10.121], [8.222, 2.61, 12.24], [6.734, 9.429, 7.859], [9.28, 9.691, 7.674], [1.032, 0.646, 7.545], [7.483, 2.898, 10.826], [1.452, 2.908, 11.567], [0.989, 7.997, 11.262], [10.432, 10.447, 5.376], [4.257, 4.004, 6.288], [8.353, 0.978, 12.269], [7.984, 6.336, 12.866], [1.252, 9.579, 11.252], [10.34, 10.315, 11.382], [0.467, 5.274, 8.687], [4.779, 0.253, 11.651], [8.288, 8.755, 12.329], [2.011, 9.97, 12.643], [6.55, 6.152, 6.172], [4.831, 9.482, 23.87], [7.297, 8.063, 22.528], [2.281, 9.606, 23.984], [7.43, 7.961, 18.553], [0.148, 4.462, 18.582], [9.974, 0.773, 21.938], [1.588, 2.837, 18.716], [9.804, 9.633, 24.027], [9.133, 1.059, 23.674], [9.576, 3.507, 12.268], [-0.497, 8.011, 21.972], [0.001, 1.533, 18.065], [8.9, 4.396, 23.541], [-0.279, 4.094, 15.922], [4.614, 9.51, 19.338], [7.82, 6.129, 20.512], [7.928, 0.753, 18.376], [-0.456, 4.451, 21.912], [2.392, 6.263, 23.911], [7.321, 4.211, 22.357], [3.793, 0.842, 20.026], [-0.104, 2.722, 23.82], [7.766, 6.089, 24.002], [6.052, 9.667, 22.301], [6.949, 8.067, 14.59], [2.633, 4.613, 18.338], [4.737, 4.727, 21.872], [9.083, 7.862, 19.816], [4.861, 1.007, 22.065], [3.349, 8.106, 20.04], [3.536, 7.945, 23.422], [1.226, 2.718, 22.295], [9.427, 1.015, 19.715], [2.049, 7.972, 22.008], [0.937, 9.669, 22.377], [3.154, 0.658, 15.204], [3.588, 0.759, 23.674], [6.492, 9.878, 18.645], [0.276, 0.83, 14.778], [8.958, 7.738, 23.579], [-0.294, 6.148, 23.883], [4.64, 8.115, 21.748], [2.126, 4.51, 22.067], [3.074, 2.806, 20.289], [5.114, 1.449, 24.682], [3.945, 4.722, 19.95], [2.365, 9.822, 20.382], [7.983, 2.668, 24.383], [6.262, 6.037, 22.484], [9.137, 4.589, 20.006], [7.372, 0.579, 22.953], [7.163, 9.691, 20.562], [3.655, 4.646, 23.576], [2.713, 7.605, 16.137], [4.087, 8.587, 15.116], [2.476, 7.639, 18.183], [4.964, 6.561, 19.761], [2.812, 2.723, 23.745], [9.982, 7.041, 18.124], [5.177, 6.402, 17.006], [2.47, 6.202, 20.271], [4.884, 6.475, 23.858], [2.066, 0.854, 22.153], [1.019, 6.173, 22.313], [6.773, 2.638, 18.185], [0.064, 6.346, 20.296], [5.344, 4.002, 24.362], [3.005, 1.348, 18.205], [-0.323, 2.079, 16.157], [9.963, 9.606, 19.779], [6.454, 6.166, 18.498], [6.173, 2.516, 23.443], [8.202, 2.332, 16.439], [5.021, 5.087, 15.744], [8.226, 2.83, 19.799], [0.436, 2.479, 20.361], [8.444, 6.188, 15.556], [9.562, 5.594, 16.845], [3.211, 5.904, 15.231], [5.189, 10.325, 13.145], [1.869, 4.44, 15.55], [3.621, 1.833, 16.446], [1.248, 6.14, 18.699], [5.425, 1.736, 16.683], [1.067, 6.077, 16.583], [5.601, 1.36, 19.271], [1.713, 10.28, 14.411], [6.031, 5.628, 14.373], [5.748, 9.458, 14.871], [6.883, 0.603, 14.841], [6.839, 2.301, 15.206], [1.476, 4.036, 13.958], [5.929, 9.554, 16.729], [3.767, 3.558, 15.677], [5.692, 4.194, 19.062], [6.281, 3.953, 16.436], [1.368, 8.76, 15.317]]}, "run_times": ["melt and quench of 2 cells with the learned potential PET-MAD, 64 runs (169 atoms): 2,472 to 5,498 s each on 4 vCPUs (AMD EPYC, Intel Xeon).", "r²SCAN relaxation, 127 runs (169 atoms): 113 to 826 s each on 16 vCPUs (AMD EPYC, Intel Xeon).", "HSE06 single point, 4 runs (169 atoms): 507 to 950 s each on 16 vCPUs (AMD EPYC, Intel Xeon)."]}